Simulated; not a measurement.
{"formula": "K3Zn2Cl2F5", "space_group": "I4/mmm", "property": "refractive index and optical absorption", "method": {"name": "r²SCAN by independent particles, moved to HSE06's gap, without excitons, local fields, phonons or spin–orbit coupling", "program": "dft", "known_error": "In our tests on 54 crystals with direct gaps over 1.2 eV, it missed the refractive index measured below the gap by 3% on average, while Abbe numbers were about a quarter too high, and absorption near the edge was often only half the measured."}, "notes": ["The onsets rest on HSE06's gap, which is too narrow in such halides, and leave out excitons, which lower a real edge and so take back part of that error. In our tests on five, that gap lay from 1.5 eV under the measured edge of absorption to 0.3 above it.", "The remaining notes are on the crystal's structure and ground state.", "The gap of a halide in r²SCAN is typically 25 to 35% too narrow, by our tests."], "values": {"refractive_index_at_long_wavelengths": 1.57, "electronic_permittivity": 2.46, "refractive_index_at_589_nm": 1.58, "refractive_index_at_589_nm_by_polarisation": {"across c": 1.57, "along c": 1.61}, "birefringence_at_long_wavelengths": 0.035, "birefringence_at_589_nm": 0.038, "abbe_number": 64, "onset_of_direct_absorption_at_1_per_μm_eV": 6.49, "onset_above_band_gap_eV": 0.45, "onset_of_direct_absorption_at_10_per_μm_eV": 7.69, "direct_absorption_at_589_nm_per_μm": 0, "efficiency_of_an_ideal_solar_cell_0.5_μm_thick_by_direct_absorption_percent": 0.0}, "structure": {"cell": {"a": 4.189, "c": 22.896}, "sites": [["K", "2a", 0, 0, 0], ["K", "4e", 0, 0, 0.1661], ["Zn", "4e", 0, 0, 0.4131], ["Cl", "4e", 0, 0, 0.3092], ["F", "2b", 0, 0, 0.5], ["F", "8g", 0, 0.5, 0.0841]], "relaxed_in": "r²SCAN", "starting_structure": "a calculated one, made by putting other elements into a structure from the Materials Project or the Crystallography Open Database and relaxing it with the learned potential PET-OMat"}, "ground_state": {"method": "r²SCAN", "program": "dft", "energy_above_hull_meV_per_atom": 15, "magnetic_order": "none"}, "notes_on_the_results": {"notes": ["Every transition is moved up by 1.01 eV, which makes the least direct gap 6.04 eV, as in HSE06. That is also its band gap.", "The transition across r²SCAN's least direct gap, at Γ, is weak: its Kane energy 2|p|²/m is 0.79 eV, as a mean over polarisations (1.2 across c and 0.00 along c). That is summed over the 2 transitions within about 0.03 eV of the lowest. The first transition at that point whose mean Kane energy is 1 eV or more lies 0.59 eV higher.", "Direct absorption that is under 1 per μm, but can still matter in a thick piece, begins at the least direct gap of 6.04 eV.", "Some polarisation reaches 1 per μm at 6.16 eV, and at 6.58 eV all of them do, a spread of 0.42 eV. By axis, it is first reached at 6.16 eV across c and 6.58 eV along c. In between, the strongest absorption falls back to 1.2 per μm, at 6.58 eV.", "Up to 13 eV, the mean ε₂, smoothed by 0.1 eV, has peaks of 3.3 at 10.3 eV and 2.8 at 12.5 eV."]}, "run_times": {"this_property": ["HSE06 single point with band energies (12 atoms, 25 k-points, bands at 4 k-points): 13 s on 16 vCPUs (Intel Xeon).", "r²SCAN single point with independent-particle optics (12 atoms, 100 k-points, 50-point k-mesh for the optics, 92 bands, k·p interpolation between the k-points): 36 s on 4 vCPUs (Intel Xeon).", "r²SCAN single point with independent-particle optics (12 atoms, 100 k-points, 1 k-point for the optics, 26 empty bands): 13 s on 4 vCPUs (Intel Xeon).", "Together these used 6.7 vCPU-minutes."]}}